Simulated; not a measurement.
{"formula": "Fe3NiPt4", "space_group": "Pmma", "property": "electric field gradients and quadrupole couplings", "method": {"name": "r²SCAN", "program": "our DFT code", "known_error": "These runs use our DFT code's usual PAW data, as the ground state did."}, "notes": ["The gradients are for atoms at rest. Vzz is the tensor's principal value of largest size. A coupling is the size of eQVzz/h, for the isotope's tabulated quadrupole moment Q (Stone, IAEA, INDC(NDS)-0833, 2021). A site's number counts its element's sites in the structure's order.", "Spin–orbit coupling is left out, which can move the gradients at and beside Pt. In our tests it moved some heavy elements' by next to nothing, and Bi's in Bi₂Se₃ by over half.", "The gradients are those of the magnetic state, whose order, uneven filling of the orbitals or slight distortion can give a site a gradient or an asymmetry that the structure's symmetry forbids. Where it makes a site's atoms differ, the largest is given. An NQR line leaves out the hyperfine field of that order, which would split it.", "The remaining notes are on the crystal's structure and ground state.", "r²SCAN puts the magnetic metals Cr, Fe and Co too low in energy beside many of their compounds, so one that has been made can seem unstable, most of all where that element is among its competing phases.", "r²SCAN can give a metal moments that are too large, or that the real one lacks, and can choose the wrong order."], "caution": "Some of these results are doubtful; see the notes after them.", "structure": {"cell": {"a": 8.7, "b": 5.483, "c": 4.6}, "sites": [["Fe", "2a", 0, 0, 0], ["Fe", "2e", 0.25, 0, 0.346], ["Fe", "2f", 0.25, 0.5, 0.3414], ["Ni", "2b", 0, 0.5, 0], ["Pt", "4h", 0, 0.2503, 0.5], ["Pt", "4k", 0.25, 0.2536, 0.8588]], "relaxed_in": "r²SCAN", "starting_structure": "a calculated one from the Alexandria database"}, "values": {"sites": {"Fe1": {"Vzz_1e21_V_per_m2": -3.85, "asymmetry": 0.88}, "Fe2": {"Vzz_1e21_V_per_m2": -2.1, "asymmetry": 0.78}, "Fe3": {"Vzz_1e21_V_per_m2": -1.95, "asymmetry": 0.98}, "Ni": {"Vzz_1e21_V_per_m2": -5.07, "asymmetry": 0.67, "isotope": "61Ni", "quadrupole_coupling_size_MHz": 19.9, "highest_NQR_line_MHz": 10.6}, "Pt1": {"Vzz_1e21_V_per_m2": 7.76, "asymmetry": 0.52, "Vzz_axis": "at 40° to its shortest bond (to Fe)"}, "Pt2": {"Vzz_1e21_V_per_m2": 4.03, "asymmetry": 0.64, "Vzz_axis": "at 25° to its shortest bond (to Fe)"}}}, "ground_state": {"method": "r²SCAN", "program": "our DFT code", "energy_above_hull_meV_per_atom": 25, "magnetic_order": "ferromagnetic"}, "notes_on_the_results": {"notes": ["At Pt2, a coarser mesh of k-points changes the gradient by 11%.", "By Löwdin's projections in our DFT code, Pt1's d orbitals hold 9.08 electrons, and dxy + dx²−y² − (dxz + dyz)/2 − dz² is −0.05, with z along the axis of Vzz; Pt2's d orbitals hold 9.05 electrons, and dxy + dx²−y² − (dxz + dyz)/2 − dz² is −0.01, with z along the axis of Vzz. These counts move charge from anions to cations, so they compare only between sites with like neighbours, and to about 0.03 electron. A positive imbalance makes Vzz more positive, but uneven p orbitals, which aren't counted, often outweigh it.", "The gradient at Pt1 and Pt2 is what is left of large parts that cancel.", "The gradient at Ni is less sure than the known error says. In our repeats of gradients over 0.3 × 10²¹ V/m² that passed our other checks, our DFT code's and VASP's sizes differed by over a quarter at 17 of 48 sites of Ni, against 4% of the sites of most other elements.", "At Fe1, Fe2, Fe3 and Ni, a coarser mesh of k-points may change the gradient by up to a quarter, or by 0.04 × 10²¹ V/m² where it is small.", "We haven't compared a gradient at Pt1 and Pt2 with measurement, so the known error doesn't cover it.", "Where the asymmetry is near 1, Vzz's sign and axis say little."]}, "run_times": {"this_property": ["Our DFT code, r²SCAN single point with electric field gradients (16 atoms, 900 k-points, spin-polarised): 4.5 min on 16 vCPUs (Intel Xeon).", "Our DFT code, r²SCAN single point with electric field gradients on a coarser k-mesh as a check (16 atoms, 432 k-points, spin-polarised): 1.8 min on 16 vCPUs (Intel Xeon).", "Our DFT code, r²SCAN single point (16 atoms, 432 k-points, spin-polarised): 1.8 min on 16 vCPUs (Intel Xeon).", "Together these used 2.1 vCPU-hours."]}}